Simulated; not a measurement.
{"formula": "LuNiGe2", "space_group": "Immm", "property": "electric field gradients and quadrupole couplings", "method": {"name": "r²SCAN", "program": "our DFT code", "known_error": "In our tests on 74 crystals, 83 quadrupole couplings of various elements lay typically 10% from the measured ones, and within 25% four times in five, though small ones can be far off."}, "notes": ["The gradients are for atoms at rest. Vzz is the tensor's principal value of largest size. A coupling is the size of eQVzz/h, for the isotope's tabulated quadrupole moment Q (Stone, IAEA, INDC(NDS)-0833, 2021). A site's number counts its element's sites in the structure's order.", "Spin–orbit coupling is left out, which can move the gradients at and beside Lu. In our tests it moved some heavy elements' by next to nothing, and Bi's in Bi₂Se₃ by over half.", "The gradient at Ni is less sure than the known error says. In our repeats of gradients over 0.3 × 10²¹ V/m² that passed our other checks, our DFT code's and VASP's sizes differed by over a quarter at 17 of 48 sites of Ni and 12 of 44 of Ir, against 4% of all others."], "caution": "Some of these results are doubtful; see the notes after them.", "values": {"sites": {"Lu1": {"Vzz_1e21_V_per_m2": 6.94, "asymmetry": 0.72, "isotope": "175Lu", "quadrupole_coupling_size_MHz": 586, "highest_NQR_line_MHz": 119}, "Lu2": {"Vzz_1e21_V_per_m2": -4.51, "asymmetry": 0.28, "isotope": "175Lu", "quadrupole_coupling_size_MHz": 381, "highest_NQR_line_MHz": 81.0}, "Ni": {"Vzz_1e21_V_per_m2": 2.07, "asymmetry": 0.67, "isotope": "61Ni", "quadrupole_coupling_size_MHz": 8.11, "highest_NQR_line_MHz": 4.35}, "Ge1": {"Vzz_1e21_V_per_m2": -12.4, "asymmetry": 0.07, "Vzz_axis": "along b", "isotope": "73Ge", "quadrupole_coupling_size_MHz": 58.6, "highest_NQR_line_MHz": 9.76}, "Ge2": {"Vzz_1e21_V_per_m2": 4.19, "asymmetry": 0.72, "Vzz_axis": "along c (towards a neighbouring Ge)", "isotope": "73Ge", "quadrupole_coupling_size_MHz": 19.8, "highest_NQR_line_MHz": 3.17}, "Ge3": {"Vzz_1e21_V_per_m2": 12.6, "asymmetry": 0.1, "Vzz_axis": "at 89° to its shortest bond (to Ni)", "isotope": "73Ge", "quadrupole_coupling_size_MHz": 59.7, "highest_NQR_line_MHz": 9.94}}}, "structure": {"cell": {"a": 4.08, "b": 8.38, "c": 15.749}, "sites": [["Lu", "4g", 0, 0.2406, 0], ["Lu", "4i", 0, 0, 0.2033], ["Ni", "8l", 0, 0.25, 0.3526], ["Ge", "4i", 0, 0, 0.4212], ["Ge", "4j", 0.5, 0, 0.077], ["Ge", "8l", 0, 0.3415, 0.1978]], "relaxed_in": "r²SCAN", "starting_structure": "a measured one from the Crystallography Open Database"}, "ground_state": {"method": "r²SCAN", "program": "our DFT code", "energy_above_hull_meV_per_atom": 0, "magnetic_order": "none"}, "notes_on_the_results": {"notes": ["By Löwdin's projections, Ge1's p orbital along the axis of Vzz holds 1.11 electrons, and the two across it 0.88 each on average; Ge2's p orbital along the axis of Vzz holds 0.94 electrons, and the two across it 1.12 each on average; Ge3's p orbital along the axis of Vzz holds 0.83 electrons, and the two across it 1.03 each on average. These counts move charge from anions to cations, so they compare only between sites with like neighbours, and to about 0.03 electron. In our tests such counts followed large changes of a gradient, but not always those of about 10%.", "At Lu1, Lu2 and Ni, a coarser mesh of k-points may change the gradient by up to a quarter, or by 0.04 × 10²¹ V/m² where it is small.", "The remaining notes are on the crystal's structure and ground state.", "Learned potentials relaxed some other structures of this formula and put them higher, and DFT didn't calculate them, so one may still be lower."]}, "run_times": {"this_property": ["Our DFT code, r²SCAN single point with electric field gradients, 2 runs (16 atoms): 27 s (384 k-points) and 51 s (768 k-points) on 16 vCPUs (AMD EPYC).", "Our DFT code, r²SCAN single point (16 atoms, 384 k-points): 36 s on 16 vCPUs (AMD EPYC).", "Together these used 30 vCPU-minutes."]}}